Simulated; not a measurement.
{"material": "amorphous Si₄₀Al₃₆La₂₄ oxide", "family": "silicate glasses and oxynitrides", "design": {"base": "Si", "second": "La", "second_percent": 24, "third": "Al", "third_percent": 36, "fourth": null, "fourth_percent": 0, "nitrogen": 0}, "nominal_atomic_percent": {"Al": 13.33, "La": 8.89, "O": 62.96, "Si": 14.81}, "method": "One cell of this glass, which learned potentials quenched from the melt and DFT then relaxed. One cell's values scatter about the glass's. Springs kept the hot anions from pairing. So fast a quench leaves more disorder than a real glass has, and the composition may really crystallise or unmix. VASP then calculated the cells in r²SCAN+rVV10 at one k-point, without spin. A cell counts as relaxed if no force is over 0.15 eV/Å. A learned potential proposes how the ions follow a strain or a field, and directions in which it slides are pinned. That can leave one cell's modulus a fifth too high. The moduli are Voigt's averages, an upper bound. Neighbours are counted within 1.32 times the cation's usual distance to its three nearest anions, and their means are over the cations. The mean bond length averages each kind of bond's median. The formation energy is from the elements' crystals and molecules, whose runs had their own cutoff and k-meshes, with no correction. The electrons' responses are plain r²SCAN's. The spectrum is of independent electrons on a finer mesh, with the empty bands raised by HSE06's shift. Tauc's line is fitted where α is 30,000 to 200,000 per cm, and no gap is given where it ends well below the cells' lowest transitions. The index is at 633 nm, from ε∞ in a finite field, with that spectrum's dispersion.", "check_against_measurements": {"summary": "Against measurements on dense films and bulk glasses of oxides and oxynitrides, this method's mean error, and its root-mean-square error in a change, were: density 1% low and 5% (45 cases); Young's modulus 18% low and 21% (29 cases); index 1% high and 3% (34 cases); dielectric constant κ 3% low and 37% (76 cases); Tauc gap 13% low and 23% (31 cases, and 1 with no value). Over amorphous materials of all sorts, they were 1% high and 2% for 50 bond lengths, and 1% high and 13% for 53 coordination numbers. No formation energy or thermal conductivity was compared.", "properties": {"density": {"bar": "met", "least_change_taken_as_resolved": "12%"}, "Young's modulus": {"bar": "missed, with an error in a change of 21% (23% among films), against a bar of 11% and 64% for predicting no change", "least_change_taken_as_resolved": "26%"}, "refractive index": {"bar": "missed, with an error in a change of 4.1% among films, against a bar of 3.5% and 19% for predicting no change", "least_change_taken_as_resolved": "7%"}, "dielectric constant κ": {"bar": "missed, with an error in a change of 37% (45% among films), against a bar of 15% and 90% for predicting no change", "least_change_taken_as_resolved": "45%"}, "Tauc gap": {"bar": "missed, with an error in a change of 23%, against a bar of 9% and 39% for predicting no change", "least_change_taken_as_resolved": "26%"}, "mean bond length": {"bar": "missed, with an error in a change of 2.7% among films, against a bar of 2% and 22% for predicting no change", "least_change_taken_as_resolved": "4%"}, "mean coordination number": {"bar": "missed, with an error in a change of 13% (15% among films), against a bar of 10% and 69% for predicting no change", "least_change_taken_as_resolved": "17%"}}}, "atoms_in_the_cell": {"Al": 13, "La": 9, "O": 61, "Si": 14}, "density_g_per_cm3": 4.015, "youngs_modulus_gpa": 82.46, "mean_coordination": 5.056, "mean_bond_length_angstrom": 2.031, "formation_energy_ev_per_atom": -3.281, "static_dielectric_constant": 12.43, "refractive_index": 1.748, "tauc_gap_ev": 6.456, "bulk_modulus_gpa": 80.305, "shear_modulus_gpa": 31.026, "electronic_dielectric_constant": 3.007, "hse06_gap_between_levels_at_gamma_ev": 5.469, "failures": [], "structure_from_the_learned_potential": {"cubic_cell_side_angstrom": 10.722, "positions_angstrom": {"Al": [[0.653, 2.509, 7.292], [5.823, 9.9, 1.688], [4.196, 9.826, 6.219], [5.477, 5.045, 8.876], [8.136, 0.378, 5.448], [9.096, 3.726, 10.428], [7.386, 8.546, 10.519], [10.111, 5.355, 7.981], [10.696, 1.811, 4.507], [9.455, 6.717, 0.807], [0.47, 1.904, 1.205], [10.378, 4.761, 5.382], [8.577, 0.697, 0.332]], "La": [[5.705, 2.501, 0.092], [7.668, 3.56, 6.736], [0.6, 9.424, 5.803], [3.681, 6.954, 7.392], [9.844, 9.751, 2.442], [2.052, 4.532, 10.581], [4.192, 2.201, 7.056], [7.863, 7.622, 7.346], [3.293, 1.303, 3.29]], "O": [[4.176, 6.119, 1.316], [2.099, 10.592, 9.436], [0.708, 5.692, 4.364], [9.721, 0.285, 4.611], [4.217, 3.476, 1.712], [4.004, 8.742, 9.446], [1.712, 8.01, 9.042], [5.961, 7.975, 0.77], [9.104, 5.541, 6.41], [5.407, 10.578, 10.627], [8.272, 7.116, 10.178], [7.176, 1.529, 4.547], [10.709, 3.322, 0.29], [6.589, 5.832, 2.219], [2.701, 8.989, 6.54], [7.958, 1.168, 7.008], [9.799, 7.99, 4.49], [8.714, 7.571, 2.23], [9.737, 3.174, 5.016], [9.709, 9.986, 7.272], [8.89, 4.42, 8.833], [8.02, 2.364, 10.67], [2.217, 8.895, 0.778], [6.071, 5.284, 10.502], [7.704, 9.883, 0.914], [0.398, 5.774, 9.531], [10.331, 0.485, 0.682], [4.059, 9.649, 2.374], [3.394, 3.057, 4.714], [8.709, 5.404, 3.648], [6.519, 9.373, 3.256], [1.59, 9.929, 3.203], [3.406, 5.16, 6.199], [0.472, 4.278, 7.004], [7.198, 3.338, 2.613], [5.924, 3.391, 8.461], [2.125, 1.868, 0.49], [4.516, 5.29, 3.789], [4.088, 0.555, 5.323], [6.564, 8.89, 8.962], [8.718, 4.943, 1.028], [7.278, 7.26, 4.652], [4.035, 1.737, 9.453], [1.078, 1.511, 5.891], [4.886, 10.506, 7.765], [10.442, 8.09, 0.002], [7.413, 9.54, 5.713], [2.251, 4.893, 2.401], [1.917, 2.44, 8.539], [10.072, 1.826, 8.197], [8.51, 1.112, 2.26], [2.238, 7.46, 3.014], [5.865, 1.071, 2.215], [10.185, 7.273, 7.94], [6.012, 6.232, 7.703], [8.459, 0.052, 9.41], [5.119, 8.464, 5.553], [0.253, 6.201, 1.69], [0.785, 1.906, 2.943], [5.605, 3.78, 5.753], [3.709, 5.222, 9.085]], "Si": [[5.249, 9.811, 9.204], [5.755, 6.375, 0.935], [3.888, 4.899, 2.371], [2.595, 8.937, 2.377], [7.82, 4.804, 2.392], [6.47, 8.7, 4.676], [8.676, 7.066, 3.789], [2.488, 1.42, 9.695], [9.097, 0.553, 8.053], [4.248, 4.378, 5.093], [2.502, 9.113, 9.947], [7.2, 1.716, 2.961], [1.264, 6.126, 2.924], [0.23, 7.421, 9.379]]}}, "structure_relaxed_by_dft": {"cubic_cell_side_angstrom": 10.709, "positions_angstrom": {"Al": [[0.628, 2.527, 7.287], [5.822, 9.882, 1.664], [4.167, 9.821, 6.207], [5.442, 5.072, 8.872], [8.112, 0.352, 5.437], [9.088, 3.732, 10.425], [7.402, 8.546, 10.492], [10.081, 5.366, 7.985], [10.679, 1.813, 4.503], [9.463, 6.72, 0.814], [0.478, 1.907, 1.211], [10.332, 4.763, 5.373], [8.578, 0.703, 0.337]], "La": [[5.699, 2.524, 0.074], [7.68, 3.514, 6.772], [0.602, 9.437, 5.774], [3.624, 6.9, 7.342], [9.836, 9.744, 2.428], [2.044, 4.571, 10.615], [4.148, 2.234, 7.036], [7.841, 7.614, 7.313], [3.293, 1.297, 3.235]], "O": [[4.175, 6.144, 1.342], [2.128, 10.565, 9.468], [0.714, 5.686, 4.387], [9.702, 0.29, 4.602], [4.243, 3.513, 1.7], [4.015, 8.683, 9.387], [1.689, 7.999, 9.014], [5.971, 7.976, 0.753], [9.069, 5.536, 6.409], [5.367, 10.556, 10.602], [8.292, 7.112, 10.166], [7.156, 1.483, 4.524], [10.701, 3.319, 0.289], [6.589, 5.83, 2.224], [2.685, 8.954, 6.527], [7.896, 1.119, 7.008], [9.775, 7.978, 4.521], [8.72, 7.563, 2.24], [9.714, 3.165, 5.026], [9.708, 9.985, 7.258], [8.863, 4.427, 8.834], [8.016, 2.364, 10.651], [2.276, 8.777, 0.766], [6.06, 5.281, 10.494], [7.693, 9.878, 0.909], [0.353, 5.789, 9.559], [10.336, 0.488, 0.671], [4.068, 9.627, 2.372], [3.449, 3.065, 4.589], [8.718, 5.393, 3.658], [6.519, 9.356, 3.235], [1.578, 9.905, 3.153], [3.51, 4.941, 6.313], [0.462, 4.298, 7.004], [7.193, 3.334, 2.61], [5.885, 3.423, 8.434], [2.142, 1.872, 0.515], [4.505, 5.355, 3.826], [4.011, 0.562, 5.319], [6.582, 8.899, 8.941], [8.722, 4.946, 1.036], [7.244, 7.232, 4.635], [4.027, 1.766, 9.425], [1.069, 1.525, 5.891], [4.861, 10.496, 7.746], [10.436, 8.121, 0.03], [7.397, 9.501, 5.7], [2.262, 4.886, 2.427], [1.872, 2.405, 8.542], [9.993, 1.869, 8.149], [8.511, 1.113, 2.242], [2.26, 7.444, 3.058], [5.863, 1.069, 2.18], [10.161, 7.273, 7.927], [5.953, 6.274, 7.705], [8.47, 0.044, 9.415], [5.083, 8.462, 5.523], [0.28, 6.209, 1.694], [0.78, 1.91, 2.945], [5.697, 3.721, 5.657], [3.677, 5.256, 9.126]], "Si": [[5.242, 9.787, 9.173], [5.753, 6.378, 0.94], [3.901, 4.918, 2.399], [2.613, 8.901, 2.368], [7.821, 4.799, 2.398], [6.442, 8.679, 4.653], [8.659, 7.058, 3.799], [2.489, 1.42, 9.7], [9.069, 0.548, 8.042], [4.322, 4.335, 5.068], [2.524, 9.065, 9.925], [7.191, 1.708, 2.944], [1.274, 6.117, 2.945], [0.199, 7.439, 9.377]]}}, "run_times": ["melt and quench on the learned potential PET-MAD-S 1.6 (with VASP's single points, to correct its pressure), 6 runs (97 to 100 atoms): 2,957 to 5,355 s each on 4 vCPUs (AMD EPYC, Intel Xeon).", "r²SCAN+rVV10 relaxation in VASP, 6 runs (97 to 100 atoms): 351 to 977 s each on 16 vCPUs (AMD EPYC, Intel Xeon).", "r²SCAN response to a field in VASP, 4 runs (97 to 100 atoms): 1,304 to 2,013 s each on 16 vCPUs (AMD EPYC, Intel Xeon).", "r²SCAN+rVV10 force constants in VASP, 4 runs (97 to 100 atoms): 506 to 671 s each on 16 vCPUs (AMD EPYC, Intel Xeon).", "r²SCAN+rVV10 elastic constants in VASP, 6 runs (97 to 100 atoms): 828 to 1,638 s each on 16 vCPUs (AMD EPYC, Intel Xeon).", "HSE06 levels in VASP, 4 runs (97 to 100 atoms): 129 to 437 s each on 16 vCPUs (AMD EPYC, Intel Xeon).", "r²SCAN optical spectrum in VASP, 4 runs (97 to 100 atoms): 562 to 812 s each on 16 vCPUs (AMD EPYC, Intel Xeon)."]}